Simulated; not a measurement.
{"formula": "HoNiSb", "space_group": "F-43m", "property": "an insulator's quasiparticle gap, as photoemission measures it", "method": {"name": "G₀W₀, starting from the crystal as relaxed in r²SCAN", "program": "dft", "settings": {"start": "PBE"}, "as_run": ["G₀W₀ from PBE, by the DFT code, on the structure that r²SCAN relaxed in the DFT code, with the screening's full dependence on frequency and without spin–orbit coupling or phonons."], "by_quantity": ["band gap, least direct gap: G₀W₀ from PBE"], "in_general": "One step of many-body perturbation theory corrects a starting functional's band edges for screened exchange and correlation. Excitons, phonons and spin–orbit coupling, which usually lower absorption edges, are left out. Started from r²SCAN it averaged 0.1 eV above 24 simple solids' measured gaps, and started from HSE06 0.3, scattering by 0.2. Those tests extrapolated the basis, where this calculation takes the DFT code's correction for it, and their errors needn't hold where compact d or f levels form a band edge. The DFT code calculates the quasiparticle levels. Our own scripts extrapolate them in k-points, apply the DFT code's correction for the incomplete basis, interpolate the corrections onto the crystal's denser bands, and for heavy atoms may estimate spin–orbit coupling from its effect in r²SCAN.", "caveats": ["One step of GW depends on its start. From PBE it usually leaves gaps too narrow, most with shallow filled d levels, or where it more than doubles PBE's gap.", "Our PAW files hold the 4f electrons of Ho in the core, as those of a trivalent ion, so its 4f moments and levels are left out unless a method treats that shell by name."]}, "notes": ["G₀W₀ from PBE, by the DFT code, on the structure that r²SCAN relaxed in the DFT code, with the screening's full dependence on frequency and without spin–orbit coupling or phonons."], "caution": "Some of these results are doubtful; see the notes after them.", "values": {"band_gap_by_G₀W₀_from_PBE_in_eV": 0.4, "least_direct_gap_by_G₀W₀_from_PBE_in_eV": 1.34, "excess_of_the_least_direct_gap_over_the_band_gap_by_G₀W₀_from_PBE_in_eV": 0.93}, "structure": {"cell": {"a": 6.286}, "sites": [["Ho", "4a", 0, 0, 0], ["Ni", "4c", 0.25, 0.25, 0.25], ["Sb", "4b", 0.5, 0.5, 0.5]], "relaxed_in": "r²SCAN", "starting_structure": "a measured one from the Crystallography Open Database"}, "notes_on_the_results": {"notes": ["Band gap by G₀W₀: 0.40 eV, indirect, from Γ to X. The least direct gap is 1.34 eV, at a point near k = (0.14, 0.04, 0.01). Here k is in the reciprocal axes of the conventional cell.", "In PBE, G₀W₀'s two edge states lie 0.30 eV apart. The quasiparticles' weights Z are 0.76 at the top and 0.71 at the bottom.", "Convergence: 343 k-points, with the screening and the empty bands cut off at 100 eV, give an unconverged 0.82 eV between the final edge states. Extrapolating the mesh, from 128 and 343 points, changes that by 0.00 eV. The DFT code's own correction for the incomplete basis, taken from two further runs on that finer mesh, one without it and one with it and with the program's own choice of bands and screening cutoff, changes those states' separation by −0.41 eV. An edge lies between the mesh's points, where the correction is interpolated. The numerical error is about ±0.25 eV, mostly from the basis. That error's share from the basis isn't measured for this crystal, but is taken as 40% of the correction, and at least 0.25 eV.", "The compact d levels of Ni converge very slowly with the basis in GW, so where they form a band edge, the gap rests on the DFT code's correction for that basis, and may be off by a few tenths of an eV. If the gap lies between d levels of Ni, it is among the least sure in GW, and two starts can differ by over 0.5 eV. The 4f electrons of Ho are held in the core, so this is the gap between the other bands, and any 4f level inside it is missed. Spin–orbit coupling on Sb can narrow the gap by tenths of an eV or more where its p or d states form a band edge, above all a degenerate one."], "on_the_method": {"caveats": ["The compact d levels of Ni converge very slowly with the basis in GW, so where they form a band edge, the gap rests on the DFT code's correction for that basis, and may be off by a few tenths of an eV.", "An edge lies between the mesh's points, where the correction is interpolated. The numerical error is about ±0.25 eV, mostly from the basis. That error's share from the basis isn't measured for this crystal, but is taken as 40% of the correction, and at least 0.25 eV."], "uncertainty_of_the_calculation": {"band gap": "0.25 eV"}}}, "run_times": {"this_calculation": ["G₀W₀@PBE quasiparticle energies with their ground state, 2 runs (3 atoms, 163 bands, 100 eV screening cutoff): 42 s (128 k-points) and 3.0 min (7×7×7 k-mesh) on 4 vCPUs (AMD EPYC).", "G₀W₀@PBE quasiparticle energies without the basis correction, with their ground state (3 atoms, 7×7×7 k-mesh, 163 bands, 100 eV screening cutoff): 55 s on 4 vCPUs (Intel Xeon).", "G₀W₀@PBE quasiparticle energies with the basis correction, with their ground state (3 atoms, 7×7×7 k-mesh, 119 bands, 100 eV screening cutoff): 52 s on 4 vCPUs (Intel Xeon).", "r²SCAN single point with band energies (3 atoms, 7×7×7 k-mesh, bands at 24 k-points): 6 s on 4 vCPUs (Intel Xeon).", "Together these used 22 vCPU-minutes."]}}